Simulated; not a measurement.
{"title": "Co-reactant's ligand exchange, on α-cristobalite SiO₂(101) with 4.9 single silanols per nm²: first Co(iPr-amd)₂ binds at O–H and loses iPr-amd as HiPr-amd; and in this step H₂O replaces the grafted group's iPr-amd with OH, releasing HiPr-amd", "sort": "co-reactant's ligand exchange", "process": "Steps of this sort occur in a co-reactant's half-cycle of atomic layer deposition. These molecules and this surface are one of many combinations that were calculated for comparison, and need not be a working process.", "equation": "O–Co(iPr-amd)* + H₂O → O–Co(OH)* + HiPr-amd", "notation": "A star marks what is bound to the surface. The atoms before a grafted atom count the surface's hydrogens that its ligands have taken, and it may be bonded to more. iPr-amd is N,N'-diisopropylacetamidinato.", "surface": "α-cristobalite SiO₂(101) with 4.9 single silanols per nm², carrying the product of O–H* + Co(iPr-amd)₂ → O–Co(iPr-amd)* + HiPr-amd. As first prepared, its Co atom was bonded to one O and one OH of the face's own", "molecules": ["Co(iPr-amd)₂, bis(N,N'-diisopropylacetamidinato)cobalt", "H₂O, water", "HiPr-amd, N,N'-diisopropylacetamidine"], "series": [{"series": "on α-cristobalite SiO₂(101) with 4.9 single silanols per nm²: first M(iPr-amd)₂ binds at O–H and loses iPr-amd as HiPr-amd; and in this step H₂O replaces the grafted group's iPr-amd with OH, releasing HiPr-amd", "what_changes": "the central atom M", "here": "Co"}, {"series": "on α-cristobalite SiO₂(101) with 4.9 single silanols per nm²: first CoL₂ binds at O–H and loses L as HL; and in this step H₂O replaces the grafted group's L with OH, releasing HL", "what_changes": "the ligand L", "here": "iPr-amd"}, {"series": "on α-cristobalite SiO₂(101) with 4.9 single silanols per nm²: first Co(iPr-amd)₂ binds at O–H and loses iPr-amd as HiPr-amd; and in this step HY replaces the grafted group's iPr-amd with Y, releasing HiPr-amd", "what_changes": "the molecule HY", "here": "H₂O"}, {"series": "on α-cristobalite SiO₂(101) with 4.9 single silanols per nm²: first Co(iPr-amd)₂ binds at O–H and loses iPr-amd as HiPr-amd; and in this step H₂O replaces the grafted group's iPr-amd with OH, releasing HiPr-amd, with or without a helper, whose own adsorption counts in energies from the gas", "what_changes": "the helping molecule", "here": "none"}], "method": {"slab": "The slab was cut from the bulk crystal, with two sheets of tetrahedra. Its lowest layers are held at the bulk's places, and their cut bonds are capped with H. Its top was annealed with the learned potential PET-MAD-S 1.6, and r²SCAN+rVV10 then chose among several forms. The cell has r²SCAN+rVV10's own lattice constants. For this record DFT relaxed all but the 40 held atoms of the slab's 139 (CoSi₃₂C₈H₃₂N₂O₆₄), in a periodic cell of 12.86 by 12.86 Å at 99° (1.63 nm²) that is 27.5 Å high.", "dft": "Plane-wave PAW DFT in our DFT code, with a cutoff of 540 eV (around which the plane waves fade out), the Γ point alone, Gaussian smearing of 0.01 eV and a dipole correction. Each gas is one molecule in a box, at the same cutoff. Structures were converged on r²SCAN+rVV10's own forces, to 0.03 eV/Å unless a doubt says otherwise, by our optimiser, in which a learned potential only chooses the next point. Each energy is then a single point with a search for lower electronic states, magnetic ones included. The values in HSE06-D3(BJ), rev-vdW-DF2, RPBE and ωB97M-V are such single points on r²SCAN+rVV10's structures, and not those methods' own minima or saddles. RPBE has no dispersion term, so can put a state that dispersion binds, as it does a large adsorbed molecule, far too high.", "search": "Paths were searched with the potential PET-MAD (PET-MAD-S 1.6, learned from r²SCAN without spin), with D3(BJ) added. From 6 choices of reacting atoms it relaxed 217 poses with the bonds half made, tried to climb from 32 of them to saddles, and drove the bonds from 20 other starts, and found 41 paths, repeats included. The choices were of these sorts: at the grafted Co, with the molecule's hydrogen going straight to the iPr-amd; at the grafted Co, with the molecule's proton passed on by an OH bonded to one Si; at the grafted Co, with the molecule's proton passed on by an OH bonded to one Co and one Si. A second learned potential made 164 further searches for saddles and relaxed 200 poses of the adsorbed gas. The path that is given began as the second potential's proposal. 7 of the lowest paths were then tried in DFT. The record gives one that runs downhill from the gas if there is one, and otherwise the lowest, preferring those without side reactions. Each saddle has a negative curvature in DFT, and was followed down on both sides. A lower path, or another reaction altogether, may exist. Any barrier between the gas and the path's start wasn't searched for in DFT.", "zero_point_terms": "They are harmonic, from the vibrations of 14 atoms at and around the reacting bonds, with all the others held. Each is for r²SCAN+rVV10's own states, and needn't suit a method whose value is between others. None is given for a value whose free molecule isn't wholly among those atoms.", "warnings": "The optimiser's points go through the program's interface for dynamics, which can warn of a trajectory's energy whenever the search jumps to an unrelated structure. A real change of electronic state at a given structure shows against its single point, and is then listed as a doubt."}, "known_errors": ["This sort of step missed our check against measurements. Against 4 measured apparent activation energies, of silanes with silica's OH and of water with Al–CH₃, with zero-point terms added, r²SCAN+rVV10 was off by 0.27 eV on average (31% of their mean size), and too low in 2. On the same structures the error was 0.26 eV (30%) in HSE06-D3(BJ), 0.28 eV (33%) in rev-vdW-DF2, 0.48 eV (56%) in RPBE. Of 5 differences over 0.3 eV between those cases, r²SCAN+rVV10 had the right sign in 3, and was off by 0.45 eV (55%) on average. One reference was measured in supercritical CO₂, and one is our slope through two measured rates. No barrier of a metal precursor, or on a nitride, was checked. As a rough test of energies, one molecule's ligand exchanges in r²SCAN+rVV10 released this share of a whole cycle's measured heat, which includes the film's condensation: 72% for Al₂O₃.", "In 97 random steps of this kind, searched with one potential, a second search with twice the tries found a path more than 0.1 eV lower, or one with no barrier, in 16, where barriers averaged 0.9 eV. Three slower ones hadn't ended, and neither search can find a mechanism that wasn't among its routes.", "On our structures, mostly of non-metals, VASP's single points repeated 133 of r²SCAN+rVV10's barriers to 0.008 eV on average (1% of their mean size), and 159 reaction energies to 0.012 eV (1%). A finer k-mesh moved such values by under 0.01 eV on average (under 1%), and by 0.17 eV at most.", "Energies are electronic ones, extrapolated to no smearing, with no zero-point, thermal or entropy terms and no spin–orbit coupling. They hold for this slab and coverage, and the slab's size wasn't varied for this case."], "doubts": ["Some of these results are doubtful; see the notes after them."], "reacting_bonds": {"site_and_mechanism": "at the grafted Co, with the molecule's hydrogen going straight to the iPr-amd", "bonds_to_form": ["H141–N116", "Co112–O140"], "bonds_to_break": ["O140–H141"], "bonds_free_to_break_or_stay": ["Co112–N116", "Co112–N119"]}, "outcome": "One saddle was found on the path. The path's largest rise is from the path's end to the products apart.", "values": [{"quantity": "barrier", "definition": "The energy of the saddle less that of the adsorbed complex. The path itself starts 0.11 eV above the latter, and no barrier between those two was calculated.", "eV": {"r²SCAN+rVV10": 0.26, "HSE06-D3(BJ)": 0.31, "rev-vdW-DF2": 0.32, "RPBE": 0.17, "ωB97M-V": 0.3}, "agreement": "The slab's 4 methods with dispersion span 0.06 eV, or 23% of r²SCAN+rVV10's value.", "zero_point_term_to_add_eV": {"r²SCAN+rVV10": -0.11}}, {"quantity": "saddle's energy from the gas", "definition": "The energy of the saddle less that of the reactants apart. It's negative where the saddle lies below the gas's level.", "eV": {"r²SCAN+rVV10": -0.58, "HSE06-D3(BJ)": -0.48, "rev-vdW-DF2": -0.43, "RPBE": -0.11, "ωB97M-V": -0.45}, "agreement": "The slab's 4 methods with dispersion agree on the sign, and span 0.15 eV, or 26% of r²SCAN+rVV10's value. RPBE, without dispersion, has the same sign as r²SCAN+rVV10.", "zero_point_term_to_add_eV": {"r²SCAN+rVV10": 0.02}}, {"quantity": "reverse barrier", "definition": "The energy of the saddle less that of the path's end.", "eV": {"r²SCAN+rVV10": 0.36, "HSE06-D3(BJ)": 0.33, "rev-vdW-DF2": 0.39, "RPBE": 0.35, "ωB97M-V": 0.43}, "agreement": "The slab's 4 methods with dispersion span 0.10 eV, or 28% of r²SCAN+rVV10's value.", "zero_point_term_to_add_eV": {"r²SCAN+rVV10": -0.1}}, {"quantity": "largest rise", "definition": "Each method's own largest rise from one state to a later one, between the reactants and the products, among the states that it calculated. In r²SCAN+rVV10 it's from the path's end to the products apart.", "eV": {"r²SCAN+rVV10": 1.89, "HSE06-D3(BJ)": 1.85, "rev-vdW-DF2": 1.56, "RPBE": 0.37, "ωB97M-V": 1.96}, "agreement": "The slab's 4 methods with dispersion span 0.40 eV, or 21% of r²SCAN+rVV10's value."}, {"quantity": "adsorption energy", "definition": "The energy of the adsorbed complex less that of the reactants apart. It's negative where the gas binds, before it reacts. Only places near the reacting sites were searched.", "eV": {"r²SCAN+rVV10": -0.84, "HSE06-D3(BJ)": -0.79, "rev-vdW-DF2": -0.75, "RPBE": -0.28, "ωB97M-V": -0.75}, "agreement": "The slab's 4 methods with dispersion agree on the sign, and span 0.09 eV, or 11% of r²SCAN+rVV10's value. RPBE, without dispersion, has the same sign as r²SCAN+rVV10.", "zero_point_term_to_add_eV": {"r²SCAN+rVV10": 0.12}}, {"quantity": "reaction energy", "definition": "The energy of the products apart less that of the reactants apart. It's negative where the step releases energy. The surface after was relaxed from this path's end, and may not be in its lowest form.", "eV": {"r²SCAN+rVV10": 0.95, "HSE06-D3(BJ)": 1.04, "rev-vdW-DF2": 0.73, "RPBE": -0.08, "ωB97M-V": 1.07}, "agreement": "The slab's 4 methods with dispersion agree on the sign, and span 0.34 eV, or 36% of r²SCAN+rVV10's value. RPBE, without dispersion, has the opposite sign to r²SCAN+rVV10."}, {"quantity": "reaction energy to the lowest product found", "definition": "The same equation's energy, to the lowest product of a separate search over sites and conformers, which a learned potential proposed and DFT relaxed. No path to that product was calculated. This case's series take this value. Its route or site, before it relaxed: at the grafted Co, with the molecule's proton passed on by an OH bonded to one Si. In it O105 is bonded to H141, Si82 and Co112; Co112 is bonded to O98, O140 and O105; O140 is bonded to H142 and Co112; H141 is bonded to O105.", "eV": {"r²SCAN+rVV10": 0.54, "HSE06-D3(BJ)": 0.63, "rev-vdW-DF2": 0.45, "RPBE": -0.32, "ωB97M-V": 0.63}, "agreement": "The slab's 4 methods with dispersion agree on the sign, and span 0.18 eV, or 33% of r²SCAN+rVV10's value. RPBE, without dispersion, has the opposite sign to r²SCAN+rVV10."}, {"quantity": "reaction energy before anything leaves", "definition": "The energy of the path's end less that of the reactants apart.", "eV": {"r²SCAN+rVV10": -0.94, "HSE06-D3(BJ)": -0.81, "rev-vdW-DF2": -0.83, "RPBE": -0.45, "ωB97M-V": -0.88}, "agreement": "The slab's 4 methods with dispersion agree on the sign, and span 0.13 eV, or 14% of r²SCAN+rVV10's value. RPBE, without dispersion, has the same sign as r²SCAN+rVV10.", "zero_point_term_to_add_eV": {"r²SCAN+rVV10": 0.11}}, {"quantity": "desorption energy of what leaves", "definition": "The energy of the products apart less that of the path's end. It includes the surface's relaxation afterwards, and no barrier to it was searched for.", "eV": {"r²SCAN+rVV10": 1.89, "HSE06-D3(BJ)": 1.85, "rev-vdW-DF2": 1.56, "RPBE": 0.37, "ωB97M-V": 1.96}, "agreement": "The slab's 4 methods with dispersion agree on the sign, and span 0.40 eV, or 21% of r²SCAN+rVV10's value. RPBE, without dispersion, has the same sign as r²SCAN+rVV10."}], "rate_constants": {"about": "log₁₀ of rates in s⁻¹ over one saddle at one site, by harmonic transition-state theory. Each takes its method's energies, and r²SCAN+rVV10's quantum vibrations of the atoms that the zero-point terms cover, with those under 50 cm⁻¹ raised to that. The spread is that of the methods with dispersion. It isn't the whole error, since tunnelling, other paths, anharmonic motion and the other atoms' entropy are left out. None is given where a barrier is too low for the theory, or from a molecule that the method binds by under 3kT. They haven't been checked against measurements, and aren't rates of growth or etching.", "tables": [{"of": "From the adsorbed complex over the saddle. The molecule can desorb instead, so this doesn't rank gases by how readily they react. The products lie above this saddle, so the whole step can be far slower.", "rates": [{"celsius": 100, "log10_per_second": {"r²SCAN+rVV10": 10.6, "HSE06-D3(BJ)": 9.9, "rev-vdW-DF2": 9.8, "RPBE": 11.8, "ωB97M-V": 10.1}, "spread_in_decades": 0.8}, {"celsius": 200, "log10_per_second": {"r²SCAN+rVV10": 11.1, "HSE06-D3(BJ)": 10.5, "rev-vdW-DF2": 10.4, "RPBE": 12.0, "ωB97M-V": 10.7}, "spread_in_decades": 0.7}, {"celsius": 300, "log10_per_second": {"r²SCAN+rVV10": 11.4, "HSE06-D3(BJ)": 10.9, "rev-vdW-DF2": 10.9, "RPBE": 12.1, "ωB97M-V": 11.0}, "spread_in_decades": 0.5}, {"celsius": 400, "log10_per_second": {"r²SCAN+rVV10": 11.6, "HSE06-D3(BJ)": 11.2, "rev-vdW-DF2": 11.1, "RPBE": null, "ωB97M-V": 11.3}, "spread_in_decades": 0.5}]}, {"of": "Backwards from the path's end over the saddle. The molecule can desorb instead, so this doesn't rank gases by how readily they react.", "rates": [{"celsius": 100, "log10_per_second": {"r²SCAN+rVV10": 8.9, "HSE06-D3(BJ)": 9.3, "rev-vdW-DF2": 8.5, "RPBE": 9.1, "ωB97M-V": 8.0}, "spread_in_decades": 1.3}, {"celsius": 200, "log10_per_second": {"r²SCAN+rVV10": 9.7, "HSE06-D3(BJ)": 10.0, "rev-vdW-DF2": 9.4, "RPBE": 9.9, "ωB97M-V": 9.0}, "spread_in_decades": 1.0}, {"celsius": 300, "log10_per_second": {"r²SCAN+rVV10": 10.2, "HSE06-D3(BJ)": 10.5, "rev-vdW-DF2": 9.9, "RPBE": 10.3, "ωB97M-V": 9.6}, "spread_in_decades": 0.9}, {"celsius": 400, "log10_per_second": {"r²SCAN+rVV10": 10.6, "HSE06-D3(BJ)": 10.8, "rev-vdW-DF2": 10.3, "RPBE": 10.7, "ωB97M-V": 10.1}, "spread_in_decades": 0.7}]}]}, "states": {"about": "All of these are r²SCAN+rVV10's, unless a key names another method. An atom's number is its place in the cell, and a bonded neighbour is any atom within about 1.3 times the sum of the covalent radii, which at a saddle can be a mere contact. Energies count from the surface before the step, with any arriving gas far away. An imaginary wavenumber is from DFT's curvature along a direction that the optimiser's model gave, so its size is a lower limit. Stiff vibrations are the harmonic ones above 1300 cm⁻¹, of the atoms around the reacting bonds alone. Atoms' moments are Hirshfeld's. A slab's gap and edges are those of the whole thin slab at its k-points, surface states and underside included, so they aren't the material's own. Where a molecule has no bound empty level, its LUMO is a state of its box. The dipole is the whole cell's, and is positive where its positive end is on top.", "in_order": [{"state": "the surface before the step", "is": "a minimum", "lengths_Å": {"Co112–N116": 1.99, "Co112–N119": 2.05}, "stiff_vibrations_per_cm": [1305, 1319, 1354, 1441, 1520, 2980, 3030, 3666], "bonded_neighbours_Å": {"Co112": "O98 1.86, O104 2.14, N116 1.99, N119 2.05", "N116": "C117 1.32, C114 1.45, Co112 1.99", "N119": "C117 1.35, C120 1.47, Co112 2.05"}, "bader_charges_e": {"Co112": 1.29, "N116": -1.31, "N119": -1.27}, "moments_muB": {"cell": 3.0, "Co112": 2.62}, "gap_eV": {"r²SCAN+rVV10": 2.13, "HSE06-D3(BJ)": 4.26}, "band_edges_from_the_vacuum_eV": {"r²SCAN+rVV10": {"highest_filled": -4.56, "lowest_empty": -2.42}, "HSE06-D3(BJ)": {"highest_filled": -5.47, "lowest_empty": -1.2}}, "dipole_e_Å": 0.52}, {"state": "the arriving gas", "is": "a molecule of H₂O", "lengths_Å": {"O140–H141": 0.96}, "stiff_vibrations_per_cm": [1642, 3811, 3913], "bonded_neighbours_Å": {"O140": "H141 0.96, H142 0.96", "H141": "O140 0.96"}, "bader_charges_e": {"O140": -1.13, "H141": 0.57}, "homo_lumo_gap_eV": {"r²SCAN+rVV10": 7.22, "HSE06-D3(BJ)": 7.97}}, {"state": "the adsorbed complex", "is": "a minimum off the path, the lowest that was found with the gas whole, which may lie at another site", "energy_eV": -0.84, "lengths_Å": {"O140–H141": 0.98, "O140–H103": 1.66, "H141–O105": 1.77}, "bonded_neighbours_Å": {"H103": "O100 1.00", "O105": "H109 1.01, Si82 1.61", "O140": "H142 0.97, H141 0.98", "H141": "O140 0.98"}, "bader_charges_e": {"H103": 0.66, "O105": -1.5, "O140": -1.22, "H141": 0.62, "sum over the atoms from the gas": 0.01}, "moments_muB": {"cell": 3.0, "Co112": 2.63}, "gap_eV": {"r²SCAN+rVV10": 2.11, "HSE06-D3(BJ)": 4.22}, "dipole_e_Å": 0.45}, {"state": "the path's start", "is": "a minimum", "energy_eV": -0.73, "lengths_Å": {"H141–N116": 3.24, "Co112–O140": 2.11, "O140–H141": 0.96, "Co112–N116": 2.05, "Co112–N119": 2.04}}, {"state": "the saddle", "is": "a saddle", "energy_eV": -0.58, "lengths_Å": {"H141–N116": 1.44, "Co112–O140": 2.0, "O140–H141": 1.11, "Co112–N116": 2.68, "Co112–N119": 1.97}, "angles_deg": {"O140–H141–N116": 163, "Co112–N116–H141": 52, "H141–O140–Co112": 80, "N116–Co112–O140": 63, "N119–Co112–O140": 102}, "imaginary_wavenumber_per_cm": 128, "bonded_neighbours_Å": {"Co112": "O98 1.88, O140 2.00, O104 2.12, N119 1.97", "N116": "C117 1.31, C114 1.46", "N119": "C117 1.36, C120 1.47, Co112 1.97", "O140": "H142 0.96, H141 1.11, Co112 2.00", "H141": "O140 1.11"}, "bader_charges_e": {"Co112": 1.33, "N116": -1.29, "N119": -1.25, "O140": -1.21, "H141": 0.6}, "moments_muB": {"cell": 3.0, "Co112": 2.64}, "gap_eV": {"r²SCAN+rVV10": 2.33, "HSE06-D3(BJ)": 4.55}, "dipole_e_Å": 0.37}, {"state": "the path's end", "is": "a minimum", "energy_eV": -0.94, "lengths_Å": {"H141–N116": 1.03, "Co112–O140": 1.86, "O140–H141": 1.87, "Co112–N116": 2.86, "Co112–N119": 2.0}, "bonded_neighbours_Å": {"Co112": "O140 1.86, O98 1.94, O104 2.13, N119 2.00", "N116": "H141 1.03, C117 1.35, C114 1.47", "N119": "C117 1.31, C120 1.47, Co112 2.00", "O140": "H142 0.96, Co112 1.86", "H141": "N116 1.03"}, "bader_charges_e": {"Co112": 1.3, "N116": -1.25, "N119": -1.27, "O140": -1.22, "H141": 0.48}, "moments_muB": {"cell": 3.0, "Co112": 2.61, "O140": 0.14}, "gap_eV": {"r²SCAN+rVV10": 2.37, "HSE06-D3(BJ)": 4.53}, "dipole_e_Å": 0.3}, {"state": "the surface after the step", "is": "a minimum", "lengths_Å": {"Co112–O140": 1.76}, "stiff_vibrations_per_cm": [3766, 3798], "bonded_neighbours_Å": {"Co112": "O140 1.76, O98 1.85, O104 2.13", "O140": "H142 0.96, Co112 1.76"}, "bader_charges_e": {"Co112": 1.25, "O140": -1.16}, "moments_muB": {"cell": 3.0, "Co112": 2.58, "O140": 0.23}, "gap_eV": {"r²SCAN+rVV10": 1.86, "HSE06-D3(BJ)": 4.39}, "band_edges_from_the_vacuum_eV": {"r²SCAN+rVV10": {"highest_filled": -5.59, "lowest_empty": -3.73}, "HSE06-D3(BJ)": {"highest_filled": -7.06, "lowest_empty": -2.66}}, "dipole_e_Å": -0.23}, {"state": "the leaving gas", "is": "a molecule of C₈H₁₈N₂", "lengths_Å": {"H141–N116": 1.01}, "stiff_vibrations_per_cm": [1349, 1366, 1513, 1669, 2943, 3055, 3608], "bonded_neighbours_Å": {"N116": "H141 1.01, C117 1.37, C114 1.46", "N119": "C117 1.28, C120 1.45", "H141": "N116 1.01"}, "bader_charges_e": {"N116": -1.21, "N119": -1.26, "H141": 0.38}, "homo_lumo_gap_eV": {"r²SCAN+rVV10": 4.92, "HSE06-D3(BJ)": 5.2}}]}, "structures": {"about": "Positions in Å of the reacting groups and the atoms that hold them, with the vacuum along +z. The slab is periodic in its plane, so two bonded atoms may be printed a cell apart. The minima and saddles are r²SCAN+rVV10's.", "the path's start": "O98 1.47 11.37 13.75; O104 4.74 11.66 14.21; Co112 2.67 11.59 15.22; C113 0.02 9.77 16.83; C114 -0.05 11.28 17.00; C115 -1.13 11.87 16.08; N116 1.25 11.83 16.67; C117 1.59 13.08 16.87; C118 0.88 14.05 17.76; N119 2.65 13.44 16.09; C120 3.51 14.55 16.49; C121 4.44 14.93 15.35; C122 4.34 14.19 17.73; H123 0.21 9.53 15.77; H124 -0.92 9.29 17.11; H125 0.82 9.35 17.44; H126 -0.31 11.50 18.05; H127 -2.10 11.38 16.24; H128 -1.25 12.94 16.26; H129 -0.83 11.72 15.04; H130 0.46 14.86 17.16; H131 0.08 13.57 18.32; H132 1.57 14.51 18.47; H133 2.89 15.43 16.72; H134 5.01 15.83 15.59; H135 5.15 14.13 15.16; H136 3.89 15.12 14.43; H137 4.96 15.03 18.04; H138 3.71 13.90 18.57; H139 4.99 13.34 17.49; O140 3.25 9.58 15.48; H141 2.46 9.03 15.57; H142 3.82 9.13 14.83", "the saddle": "O98 1.44 11.35 13.80; O104 4.70 11.51 14.15; Co112 2.79 11.77 15.04; C113 -0.51 10.12 17.55; C114 -0.42 11.63 17.37; C115 -1.42 12.11 16.31; N116 0.94 11.96 16.95; C117 1.41 13.18 16.90; C118 0.75 14.35 17.59; N119 2.51 13.38 16.14; C120 3.42 14.49 16.46; C121 4.40 14.71 15.33; C122 4.17 14.21 17.76; H123 -0.32 9.62 16.60; H124 -1.51 9.83 17.89; H125 0.22 9.78 18.28; H126 -0.66 12.11 18.33; H127 -2.44 11.78 16.55; H128 -1.42 13.19 16.22; H129 -1.14 11.69 15.34; H130 0.50 15.12 16.86; H131 -0.16 14.05 18.11; H132 1.43 14.80 18.31; H133 2.83 15.41 16.58; H134 5.02 15.60 15.52; H135 5.08 13.86 15.24; H136 3.90 14.86 14.37; H137 4.83 15.04 18.02; H138 3.50 14.03 18.60; H139 4.79 13.31 17.64; O140 2.76 10.31 16.41; H141 1.88 10.90 16.74; H142 2.45 9.47 16.06", "the path's end": "O98 1.40 11.60 13.71; O104 4.72 11.49 14.13; Co112 2.80 11.36 15.04; C113 -0.79 9.32 16.92; C114 -0.75 10.84 16.95; C115 -1.50 11.44 15.76; N116 0.66 11.24 16.95; C117 1.14 12.50 16.96; C118 0.31 13.57 17.61; N119 2.31 12.73 16.42; C120 3.01 13.99 16.72; C121 4.02 14.31 15.63; C122 3.72 13.87 18.07; H123 -0.33 8.95 16.00; H124 -1.83 8.98 16.95; H125 -0.25 8.90 17.76; H126 -1.21 11.19 17.88; H127 -2.53 11.09 15.74; H128 -1.51 12.53 15.79; H129 -1.00 11.13 14.84; H130 0.11 14.37 16.89; H131 -0.63 13.18 17.98; H132 0.85 14.01 18.44; H133 2.28 14.81 16.76; H134 4.47 15.28 15.81; H135 4.81 13.56 15.61; H136 3.54 14.35 14.65; H137 4.24 14.80 18.31; H138 3.02 13.65 18.88; H139 4.45 13.06 18.03; O140 2.87 9.73 15.94; H141 1.32 10.51 16.63; H142 3.11 8.95 15.43"}, "notes_on_the_results": {"doubts": ["The path was built on another form of the surface, to which the potential relaxed it. In DFT that lies 0.41 eV above the prepared one, whose place it takes as the reference.", "The search met a form of the surface 0.39 eV below the one that it began from, and energies count from the lower. A state that doesn't share that form may be too high by about as much.", "Another proposed path, which might be lower, came to nothing in DFT. Its hardest step came after the ligand was freed."]}, "run_times": ["search for the lowest product with the learned potential PET-MAD and D3(BJ), 2 runs (142 to 167 atoms): 548 to 1,421 s each on 16 vCPUs (AMD EPYC).", "first guesses at the step's saddles with the learned potential PET-MAD and D3(BJ), 2 runs (142 to 167 atoms): 528 to 928 s each on 16 vCPUs (AMD EPYC, Intel Xeon).", "relaxations with a learned potential, and not DFT, 3 runs (114 to 142 atoms): 43 to 57 s each on one shared H100.", "checks of the proposed structures with the learned potential PET-MAD and D3(BJ), 3 runs (142 to 167 atoms): 244 to 1,434 s each on 8 vCPUs (AMD EPYC, Intel Xeon).", "r²SCAN+rVV10 relaxation in our DFT code, with the learned potential PET-MAD choosing the steps, 19 runs (112 to 142 atoms): 32 to 1,814 s each on 16 vCPUs (AMD EPYC, Intel Xeon).", "r²SCAN+rVV10 single point in our DFT code, with a search for lower electronic states, 22 runs (112 to 142 atoms): 43 to 1,044 s each on 16 vCPUs (AMD EPYC, Intel Xeon, Intel Xeon 6975P-C).", "r²SCAN+rVV10 relaxation of a molecule in our DFT code, with the learned potential PET-MAD choosing the steps, 2 runs (55 atoms): 371 to 1,177 s each on 16 vCPUs (AMD EPYC).", "r²SCAN+rVV10 single point of a molecule in our DFT code, with a search for lower electronic states (55 atoms): 146 s on 16 vCPUs (Intel Xeon).", "search for the step's paths with the learned potential PET-MAD and D3(BJ) (142 atoms): 10,621 s on 16 vCPUs (AMD EPYC).", "searches for saddles and their ends with a learned potential, and not DFT, 3 runs (142 atoms): 49 to 517 s each on one shared H100.", "turning groups about their bonds, with no energies: 3 s on 4 vCPUs (AMD EPYC).", "r²SCAN+rVV10 relaxation of a molecule in our DFT code, with the learned potential PET-MAD choosing the steps, 3 runs (3 to 28 atoms): 12 to 166 s each on 8 vCPUs (AMD EPYC, Intel Xeon).", "r²SCAN+rVV10 single point of a molecule in our DFT code, with a search for lower electronic states, 3 runs (3 to 28 atoms): 15 to 79 s each on 8 vCPUs (AMD EPYC, AMD EPYC 9755).", "r²SCAN+rVV10 search for saddles and their ends in our DFT code, with the learned potential PET-MAD choosing the steps (142 atoms): 16,988 s on 16 vCPUs (Intel Xeon).", "rev-vdW-DF2 single point in our DFT code, with a search for lower electronic states, 2 runs (114 to 139 atoms): 91 to 205 s each on 16 vCPUs (AMD EPYC, Intel Xeon).", "RPBE single point in our DFT code, with a search for lower electronic states, 2 runs (114 to 139 atoms): 54 to 108 s each on 16 vCPUs (AMD EPYC, Intel Xeon).", "HSE06-D3(BJ) single point in our DFT code, with a search for lower electronic states, 2 runs (114 to 139 atoms): 24 s each on one H100.", "ωB97M-V single point in our DFT code, with a search for lower electronic states, 2 runs (114 to 139 atoms): 58 to 71 s each on one H100.", "rev-vdW-DF2 single point of a molecule in our DFT code, with a search for lower electronic states, 2 runs (3 to 28 atoms): 11 to 62 s each on 8 vCPUs (AMD EPYC, Intel Xeon).", "RPBE single point of a molecule in our DFT code, with a search for lower electronic states, 2 runs (3 to 28 atoms): 6 to 24 s each on 8 vCPUs (AMD EPYC, Intel Xeon).", "HSE06-D3(BJ) single point of a molecule in our DFT code, with a search for lower electronic states (3 atoms): 12 s on 8 vCPUs (AMD EPYC).", "ωB97M-V single point of a molecule in our DFT code, with a search for lower electronic states (3 atoms): 34 s on 8 vCPUs (AMD EPYC).", "HSE06-D3(BJ) single point of a molecule in our DFT code, with a search for lower electronic states (28 atoms): 18 s on one H100.", "ωB97M-V single point of a molecule in our DFT code, with a search for lower electronic states (28 atoms): 17 s on one H100.", "rev-vdW-DF2 single points on 4 structures in our DFT code, with a search for lower electronic states (142 atoms): 420 s on 16 vCPUs (Intel Xeon).", "RPBE single points on 4 structures in our DFT code, with a search for lower electronic states (142 atoms): 285 s on 16 vCPUs (AMD EPYC).", "HSE06-D3(BJ) single points on 4 structures in our DFT code, with a search for lower electronic states (142 atoms): 88 s on one H100.", "ωB97M-V single points on 4 structures in our DFT code, with a search for lower electronic states (142 atoms): 302 s on one H100.", "r²SCAN+rVV10 force constants by finite differences in our DFT code, 5 runs (114 to 142 atoms): 1,470 to 4,106 s each on 16 vCPUs (AMD EPYC, Intel Xeon).", "r²SCAN+rVV10 force constants by finite differences in our DFT code, 2 runs (3 to 28 atoms): 35 to 804 s each on 8 vCPUs (AMD EPYC, AMD EPYC 9755)."]}